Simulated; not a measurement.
{"formula": "NaSmP2S6", "space_group": "P2_1/c", "property": "the gap in a hybrid whose exact exchange follows the crystal's screening at every distance", "method": {"name": "a range-separated dielectric-dependent hybrid, starting from the crystal as relaxed in r²SCAN", "program": "dft", "run_in": "DD-RSH-CAM", "in_general": "DD-RSH-CAM (Chen et al., 2018, Phys. Rev. Materials 2, 073803) has full exact exchange at short range, and at long range a share 1/ε∞, by r²SCAN. Elements beyond Ni bring spin–orbit coupling, except beside some lanthanides. Zero-point motion is omitted. On 37 semiconductors without O or Cu, at measured cells, its mean error was 0.16 eV, and plain HSE06's 0.22. Many oxides' gaps are 0.5 to 1 eV too wide. The DFT code gives the permittivity, the screening and the levels. Our own scripts fit the range, and find the band edges, taking levels between the k-mesh's points from a like hybrid of shorter range.", "caveats": ["Our PAW files hold the 4f electrons of Sm in the core, as those of a trivalent ion, so its 4f moments and levels are left out unless a method treats that shell by name."]}, "notes": ["The DFT code calculated the crystal as relaxed in r²SCAN, with no atom moved, and made its orbitals self-consistent in the dielectric-dependent hybrid DD-RSH-CAM. Here its share of exact exchange falls from 100% at short range to 19.3% at long range, and the rest is PBE's. The share is half way down when two electrons are 0.38 Å apart.", "The 4f electrons of Sm are held in the core, so this is the gap between the other bands, and any 4f level inside it is missed. The hybrid's stated error wasn't measured on such crystals.", "The DFT code can't include spin–orbit coupling with that core."], "values": {"band_gap_by_DD-RSH-CAM_in_eV": 4.4, "excess_of_the_least_direct_gap_over_the_band_gap_by_DD-RSH-CAM_in_eV": 0.09, "electronic_permittivity_by_r²SCAN": 5.19, "inverse_range_of_the_screening_in_Å⁻¹": 1.24}, "structure": {"cell": {"a": 11.722, "b": 7.356, "c": 11.123, "beta": 111.6}, "sites": [["Na", "4e", 0.1425, 0.1114, 0.3764], ["Sm", "4e", 0.3473, 0.611, 0.5898], ["P", "4e", 0.1926, 0.6147, 0.2456], ["P", "4e", 0.3243, 0.1031, 0.7484], ["S", "4e", 0.0869, 0.5056, 0.3316], ["S", "4e", 0.1215, 0.6991, 0.0607], ["S", "4e", 0.2189, 0.2037, 0.131], ["S", "4e", 0.3049, 0.6863, 0.8523], ["S", "4e", 0.4065, 0.1866, 0.9348], ["S", "4e", 0.4492, 0.5207, 0.1868]], "relaxed_in": "r²SCAN", "starting_structure": "a measured one from the Crystallography Open Database"}, "notes_on_the_results": {"notes": ["The share at long range is the inverse of the electronic permittivity, which by perturbation theory in r²SCAN is 5.19, the mean of the principal values 4.82, 5.18 and 5.56.", "The inverse range, μ = 1.24 Å⁻¹, is fitted to the screening, as calculated at 2002 wavevectors in the random-phase approximation on r²SCAN's bands.", "Band gap in DD-RSH-CAM, without spin–orbit coupling: 4.40 eV, indirect, from a point near k = (0.3, 0.3, −0.36) to a point near k = (0.04, 0, −0.4). The least direct gap is 4.49 eV, at Γ. Here k is in the reciprocal axes of the conventional cell."]}, "run_times": {"this_calculation": ["r²SCAN DFPT permittivity and Born charges with their ground state (40 atoms, 12 k-points, 96-point k-mesh for the field's response in a reduced basis): 12 min on 16 vCPUs (Intel Xeon).", "RPA@r²SCAN dielectric matrix at one q-point with its ground state (40 atoms, 2 k-points, 3,720 empty bands, 100 eV screening cutoff): 19 min on 16 vCPUs (Intel Xeon).", "DD-RSH-CAM single point (40 atoms, 9 k-points): 2.4 min on 32 vCPUs (Intel Xeon).", "DD-RSH-CAM's screened stand-in single point with band energies (40 atoms, 9 k-points, bands at 10 k-points): 9.6 min on 32 vCPUs (Intel Xeon).", "Together these used 15 vCPU-hours."]}}